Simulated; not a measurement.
{"formula": "Cu2AuGa2", "space_group": "C2/m", "property": "orbital make-up of the electronic states", "method": {"name": "r²SCAN, with Löwdin's projections of the states", "program": "our DFT code", "known_error": "In our tests on 61 crystals, our DFT code and VASP agreed within 0.05 eV on a centre and 1 point on a share nine times in ten, but another choice of orbitals often changes a share by 10 to 60% of itself, and typically moves a centre by 0.1 eV, or by 0.3 for an early metal's d and 0.7 for a metal's p."}, "notes": ["Our DFT code projects the states on free atoms' orbitals, made orthogonal by Löwdin's method, and our own script averages over energy, so counts and shares are approximate.", "A shell's centre is the mean energy of the middle 80% of its filled states, over all its element's atoms, and its marks are the means around their 10% and 90% points. Its count includes its share of the bonds, so a formally empty shell has one too.", "Energies are from the Fermi level, and states are counted down to −12 eV, or −17 for Ga 4s and Ga 4p. A shell may have gaps between its marks, so its centre is a mean and needn't be a level. Weight in a distant band can pull a mark far out, and the centre too.", "Densities of states are of both spins, and are converged to about 5%, except beside narrow peaks and in dips. Those at the Fermi level are averaged over about 0.1 eV, so beside a steep edge they take in its tail.", "The rest of the states lies in shells that aren't named, such as most elements' outer s, or in no orbital, as between the atoms. Most metals' empty p shells aren't projected on, so their neighbours' counts and shares take in part of that weight.", "These states are calculated without spin–orbit coupling, which would split Au 5d."], "structure": {"cell": {"a": 11.87, "b": 4.062, "c": 7.362, "beta": 121.84}, "sites": [["Cu", "4i", 0.065, 0, 0.3726], ["Cu", "4i", 0.1176, 0, 0.0788], ["Au", "4i", 0.1973, 0, 0.8059], ["Ga", "4i", 0.3093, 0, 0.4422], ["Ga", "4i", 0.4625, 0, 0.1544]], "relaxed_in": "r²SCAN", "starting_structure": "a calculated one from the Alexandria database"}, "values": {"filled_shells": {"Cu 3d": {"electrons_per_atom": 9.7, "centre_eV": -3.37, "lower_mark_eV": -4.8, "upper_mark_eV": -2.3}, "Au 5d": {"electrons_per_atom": 9.6, "centre_eV": -5.0, "lower_mark_eV": -6.4, "upper_mark_eV": -2.9}, "Ga 4s": {"electrons_per_atom": 1.3, "centre_eV": -6.58, "lower_mark_eV": -9.8, "upper_mark_eV": -1.4}, "Ga 4p": {"electrons_per_atom": 2.4, "centre_eV": -3.96, "lower_mark_eV": -8.2, "upper_mark_eV": -0.6}}, "states_at_the_fermi_level_per_eV_per_atom": 0.29, "mean_states_per_eV_per_atom_in_ranges_from_the_fermi_level": {"−1.5 to 0 eV": 0.34, "−0.3 to 0 eV": 0.31, "0 to 0.3 eV": 0.28, "0 to 1.5 eV": 0.24}, "shares_at_the_fermi_level_percent": {"Ga 4p": 50, "Cu 3d": 14, "Ga 4s": 10, "Au 5d": 7, "the rest": 19}, "states_at_the_fermi_level_per_eV_per_atom_of_its_element": {"Cu 3d": 0.097, "Au 5d": 0.097, "Ga 4s": 0.073, "Ga 4p": 0.36}}, "ground_state": {"method": "r²SCAN", "program": "our DFT code", "energy_above_hull_meV_per_atom": 98, "magnetic_order": "none"}, "notes_on_the_results": {"notes": ["Within 1.5 eV of the Fermi level the density of states, per eV and atom and averaged over about 0.1 eV, is highest (0.40) at the lower end of that range. Within 1.5 eV of the Fermi level it is lowest (0.19) at +1.10 eV."]}, "run_times": {"this_property": ["Our DFT code, r²SCAN single point with density of states (10 atoms, 10×10×10 k-mesh, 19×19×19 k-mesh for the density of states): 3.3 min on 16 vCPUs (Intel Xeon)."]}}